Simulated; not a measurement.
{"formula": "KNaCd2Br6", "space_group": "R3", "property": "effective masses", "method": {"name": "r²SCAN+rVV10 without spin–orbit coupling or phonons, as the bare bands' conductivity masses, averaged over each edge's carriers at 300 K", "program": "The DFT code and BoltzTraP2 26.3.1", "known_error": "In our tests against HSE06 with spin–orbit coupling, r²SCAN's mean masses were 8% off for the electrons of 12 semiconductors and 13% off for the holes of nine, which were mostly too light."}, "notes": ["A carrier's mass is the harmonic mean over directions.", "The distance to the next band is the least at one k-point, among the states within 0.1 eV of the edge.", "Coordinates of k are in the reciprocal axes of the conventional cell.", "The remaining notes are on the crystal's structure and ground state.", "The gap of a halide in r²SCAN+rVV10 is typically 25 to 35% too narrow, by our tests."], "caution": "Some of these results are doubtful; see the notes after them.", "structure": {"cell": {"a": 7.432, "c": 18.813}, "sites": [["K", "3a", 0, 0, 0], ["Na", "3a", 0, 0, 0.4803], ["Cd", "3a", 0, 0, 0.2741], ["Cd", "3a", 0, 0, 0.7809], ["Br", "9b", 0.0062, 0.381, 0.5343], ["Br", "9b", 0.0109, 0.5942, 0.0363]], "relaxed_in": "r²SCAN+rVV10", "starting_structure": "a calculated one from the Alexandria database"}, "values": {"electron_mass_mₑ": 0.36, "electron_masses_by_direction_mₑ": {"in the ab plane": 0.4, "along c": 0.31}, "electron_density_of_states_mass_mₑ": 0.36, "effective_density_of_conduction_states_at_300_K_per_cm3": 5.4e+18, "conduction_bottom_at": "Γ", "distance_to_the_next_conduction_band_eV": 3.18, "hole_mass_mₑ": 2.1, "hole_masses_by_direction_mₑ": {"in the ab plane": 2.8, "along c": 1.4}, "hole_density_of_states_mass_mₑ": 7.8, "effective_density_of_valence_states_at_300_K_per_cm3": 5.5e+20, "valence_top_at": "near k = (0, 0, 0.27)", "distance_to_the_next_valence_band_eV": 0.0}, "ground_state": {"method": "r²SCAN+rVV10", "program": "dft", "energy_above_hull_meV_per_atom": 57, "magnetic_order": "none"}, "notes_on_the_results": {"notes": ["The valence band comes within 0.02 eV of its top at a point near k = (0, 0.2, 0.4) too.", "HSE06 puts the valence top at zone-boundary point k = (0, 0.5, 1), so the holes' masses may differ from these."]}, "run_times": {"this_property": ["r²SCAN+rVV10 single point with band energies, 2 runs (10 atoms, 3×3×3 k-mesh): 8 s (bands at 1 k-point) and 20 s (bands at 40 k-points) on 4 vCPUs (Intel Xeon).", "r²SCAN+rVV10 single point with band energies, 5 runs (10 atoms, 3×3×3 k-mesh): from 14 s (bands at 266 k-points) to 48 s (bands at 320 k-points) on 16 vCPUs (Intel Xeon), summing to 2.2 min.", "BoltzTraP2, band interpolation and Boltzmann transport (10 atoms, 8 bands, 651 irreducible k-points): 21 s on 4 vCPUs (Intel Xeon).", "Together these used 38 vCPU-minutes."]}}